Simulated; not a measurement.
{"formula": "BiZn2ScO6", "space_group": "R3", "property": "orbital make-up of the electronic states", "method": {"name": "r²SCAN, with Löwdin's projections of the states", "program": "our DFT code", "known_error": "In our tests on 61 crystals, our DFT code and VASP agreed within 0.05 eV on a centre and 1 point on a share nine times in ten, but another choice of orbitals often changes a share by 10 to 60% of itself, and typically moves a centre by 0.1 eV, or by 0.3 for an early metal's d and 0.7 for a metal's p."}, "notes": ["Our DFT code projects the states on free atoms' orbitals, made orthogonal by Löwdin's method, and our own script averages over energy, so counts and shares are approximate.", "A shell's centre is the mean energy of the middle 80% of its filled states, over all its element's atoms, and its marks are the means around their 10% and 90% points. Its count includes its share of the bonds, so a formally empty shell has one too.", "What a shell has below the lowest energy that is counted, as in the 2s bands of N, O and F, is left out, so its count can be short.", "In our tests against measurement (in arXiv:1505.05245 and arXiv:2007.11150), r²SCAN put the d states of Zn and Cd 1.6 to 3.2 eV too high.", "Energies are from the valence-band top, and states are counted down to −12 eV, or −17 for Bi 6s and Zn 3d. A shell may have gaps between its marks, so its centre is a mean and needn't be a level. Weight in a distant band can pull a mark far out, and the centre too.", "The shares of the highest filled and the lowest empty state are means over any states that are degenerate with them. Those within 0.3 eV can differ, since a flatter band nearby can outweigh that state.", "The rest of the states lies in shells that aren't named, such as most elements' outer s, or in no orbital, as between the atoms. At the lowest empty state it is so large that the named shells are a poor description. Most metals' empty p shells aren't projected on, so their neighbours' counts and shares take in part of that weight.", "The d shell of Sc is wide enough to take in part of the neighbours' states, so its weight in the filled states can be too high.", "These states are calculated without spin–orbit coupling, which would split Bi 6p.", "The remaining notes are on the crystal's structure and ground state.", "The gap of an oxide of Zn, Cd, In or tetravalent Sn in r²SCAN is often half the real one."], "values": {"filled_shells": {"Bi 6s": {"electrons_per_atom": 1.0, "centre_eV": -8.88, "lower_mark_eV": -8.9, "upper_mark_eV": -7.4}, "Bi 6p": {"electrons_per_atom": 1.1, "centre_eV": -4.23, "lower_mark_eV": -5.4, "upper_mark_eV": -2.3}, "Zn 3d": {"electrons_per_atom": 9.9, "centre_eV": -4.19, "lower_mark_eV": -5.1, "upper_mark_eV": -2.1}, "Sc 3d": {"electrons_per_atom": 1.2, "centre_eV": -2.77, "lower_mark_eV": -5.1, "upper_mark_eV": -0.8}, "O 2p": {"electrons_per_atom": 5.1, "centre_eV": -2.24, "lower_mark_eV": -5.0, "upper_mark_eV": -0.4}}, "shares_within_0.3_eV_of_the_valence_band_top_percent": {"O 2p": 82, "Zn 3d": 14, "Sc 3d": 1, "the rest": 2}, "shares_within_0.3_eV_of_the_conduction_band_bottom_percent": {"O 2p": 43, "Bi 6s": 21, "Bi 6p": 1, "Zn 3d": 1, "Sc 3d": 1, "the rest": 34}, "shares_of_the_highest_filled_state_percent": {"O 2p": 82, "Zn 3d": 17, "Sc 3d": 1, "the rest": 1}, "shares_of_the_lowest_empty_state_percent": {"O 2p": 37, "Bi 6s": 20, "Bi 6p": 1, "the rest": 41}}, "structure": {"cell": {"a": 5.319, "c": 14.277}, "sites": [["Bi", "3a", 0, 0, 0], ["Zn", "3a", 0, 0, 0.2152], ["Zn", "3a", 0, 0, 0.7145], ["Sc", "3a", 0, 0, 0.497], ["O", "9b", 0.0047, 0.3064, 0.5977], ["O", "9b", 0.0034, 0.6976, 0.0974]], "relaxed_in": "r²SCAN", "starting_structure": "a calculated one from the Alexandria database"}, "ground_state": {"method": "r²SCAN", "program": "our DFT code", "energy_above_hull_meV_per_atom": 32, "magnetic_order": "none"}, "run_times": {"this_property": ["Our DFT code, r²SCAN single point with density of states (10 atoms, 6×6×6 k-mesh, 13×13×13 k-mesh for the density of states): 22 s on 16 vCPUs (AMD EPYC)."]}}